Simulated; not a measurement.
{"formula": "RbGaAs", "space_group": "C2/m", "property": "electric field gradients and quadrupole couplings", "method": {"name": "r²SCAN+rVV10", "program": "dft", "known_error": "In our tests on 74 crystals, 83 quadrupole couplings of various elements lay typically 10% from the measured ones, and within 25% four times in five, though small ones can be far off."}, "notes": ["The gradients are for atoms at rest. Vzz is the tensor's principal value of largest size. A coupling is the size of eQVzz/h, for the isotope's tabulated quadrupole moment Q (Stone, IAEA, INDC(NDS)-0833, 2021)."], "caution": "The crystal's structure or ground state is in some doubt; see the notes after the results.", "structure": {"cell": {"a": 10.703, "b": 4.155, "c": 7.836, "beta": 99.11}, "sites": [["Rb", "4i", 0.1188, 0, 0.333], ["Ga", "4i", 0.3837, 0, 0.0378], ["As", "4i", 0.1818, 0, 0.8083]], "relaxed_in": "r²SCAN+rVV10", "starting_structure": "a calculated one from the Alexandria database"}, "values": {"sites": {"Rb": {"Vzz_1e21_V_per_m2": 3.21, "asymmetry": 0.75, "isotope": "87Rb", "quadrupole_coupling_size_MHz": 10.4, "highest_NQR_line_MHz": 5.64}, "Ga": {"Vzz_1e21_V_per_m2": -3.67, "asymmetry": 0.79, "isotope": "69Ga", "quadrupole_coupling_size_MHz": 15.2, "highest_NQR_line_MHz": 8.33}, "As": {"Vzz_1e21_V_per_m2": -8.75, "asymmetry": 0.12, "Vzz_axis": "along c", "isotope": "75As", "quadrupole_coupling_size_MHz": 65.8, "highest_NQR_line_MHz": 33.0}}}, "ground_state": {"method": "r²SCAN+rVV10", "program": "dft", "energy_above_hull_meV_per_atom": 24, "magnetic_order": "none"}, "notes_on_the_results": {"notes": ["By Löwdin's projections, As's p orbital along the axis of Vzz holds 1.49 electrons, and the two across it 1.25 each on average. These counts move charge from anions to cations, so they compare only between sites with like neighbours, and to about 0.03 electron. In our tests such counts followed large changes of a gradient, but not always those of about 10%.", "The remaining notes are on the crystal's structure and ground state.", "At its size, the gap in r²SCAN+rVV10 is typically 20 to 40% too narrow, by our tests, and can be under half the real one."]}, "run_times": {"this_property": ["r²SCAN+rVV10 single point with electric field gradients (6 atoms, 225 k-points): 15 s on 4 vCPUs (Intel Xeon).", "r²SCAN+rVV10 single point (6 atoms, 225 k-points): 28 s on 4 vCPUs (Intel Xeon).", "Together these used 2.9 vCPU-minutes."]}}